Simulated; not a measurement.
{"series": "Loss of a proton from Ru(II) with 1 × L, at a net charge of +1", "what_changes": "the ligand L", "about": "These values are gathered from the members' own records, and the series may have further members that aren't given here. A pair of members is compared in the methods that have both. The methods disagree on it if two put it in opposite orders, each by more than any stated margin, and it's otherwise too close to tell if one is within that margin. Signs are counted likewise. A percentage is null where the mean size is within the margin. Agreement between methods doesn't show that they're right.", "quantities": [{"quantity": "pKa, with 12 outer waters", "methods_and_checks": ["Single points in def2-TZVPD and SMD water, with any CCSD(T) in a local approximation (DLPNO) and near its basis limit, on B3LYP-D4's structures and vibrations of the lowest forms that a learned potential proposed, at 25 °C. Any CCSD(T) has ωB97M-V's outer waters. All methods share their arrangements, which scatter by about 6 kJ/mol a solute, so small differences between members may be chance. Against 183 pKa values of complexes and oxoacids that were measured, or follow from measured constants, ωB97M-V's values with 12 outer waters were 1.6 powers of ten off on average (26% of their mean size), with a mean error of −0.3. The other methods' average misses were: PBE0-D3(BJ) 2.2, r²SCAN-D4 2.6, CCSD(T) 2.1 (on 81). Between like-charged cases that differ only in the ion or the ligand, the 1548 changes were off by 55% of their measured mean size, and 90% of the 1221 of a power of ten or more had the right sign. Within one oxidation state, the 563 changes were off by 80% of their measured mean size, and 85% of the 362 of a power of ten or more had the right sign. The check of ωB97M-V, whose marks were 2 powers of ten, 50% and 85%, was missed. "], "members": [{"member": "5-aminotetrazolate", "note": "[Ru(CH₂N₅)(H₂O)₅]⁺ ⇌ [Ru(CH₂N₅)(OH)(H₂O)₄] + H⁺.", "ωB97M-V": 7.8, "PBE0-D3(BJ)": 6.7, "r²SCAN-D4": 5.0, "CCSD(T)": 7.7}, {"member": "acetate", "note": "[Ru(C₂H₃O₂)(H₂O)₅]⁺ ⇌ [Ru(C₂H₃O₂)(OH)(H₂O)₄] + H⁺.", "ωB97M-V": 9.8, "PBE0-D3(BJ)": 8.9, "r²SCAN-D4": 7.4, "CCSD(T)": 9.8}, {"member": "acetylacetonate", "note": "[Ru(C₅H₇O₂)(H₂O)₄]⁺ ⇌ [Ru(C₅H₇O₂)(OH)(H₂O)₃] + H⁺. Its record lists a doubt.", "ωB97M-V": 10.0, "PBE0-D3(BJ)": 7.8, "r²SCAN-D4": 6.4, "CCSD(T)": 10.1}, {"member": "glycinate", "note": "[Ru(C₂H₄NO₂)(H₂O)₄]⁺ ⇌ [Ru(C₂H₄NO₂)(OH)(H₂O)₃] + H⁺.", "ωB97M-V": 9.9, "PBE0-D3(BJ)": 7.6, "r²SCAN-D4": 6.6, "CCSD(T)": 10.3}, {"member": "malonate", "note": "[Ru(C₃H₃O₄)(H₂O)₄]⁺ ⇌ [Ru(C₃H₂O₄)(H₂O)₄] + H⁺.", "ωB97M-V": 1.0, "PBE0-D3(BJ)": 0.8, "r²SCAN-D4": 0.5, "CCSD(T)": 1.1}, {"member": "nitrate", "note": "[Ru(NO₃)(H₂O)₅]⁺ ⇌ [Ru(NO₃)(OH)(H₂O)₄] + H⁺.", "ωB97M-V": 9.9, "PBE0-D3(BJ)": 8.8, "r²SCAN-D4": 6.7, "CCSD(T)": 9.9}, {"member": "oxalate", "note": "[Ru(C₂HO₄)(H₂O)₅]⁺ ⇌ [Ru(C₂O₄)(H₂O)₄] + H₂O + H⁺.", "ωB97M-V": 0.9, "PBE0-D3(BJ)": 0.1, "r²SCAN-D4": 0.4, "CCSD(T)": 0.6}, {"member": "sulfate", "note": "[Ru(HSO₄)(H₂O)₅]⁺ ⇌ [Ru(SO₄)(H₂O)₅] + H⁺. Its record lists a doubt.", "ωB97M-V": -0.5, "PBE0-D3(BJ)": -1.5, "r²SCAN-D4": -1.9, "CCSD(T)": 0.0}], "agreement": {"margin": 0.5, "all methods": {"on_each_member's_sign": {"agree": 5, "disagree": 0, "too_close_to_tell": 3}, "on_each_pair's_order": {"agree": 21, "disagree": 0, "too_close_to_tell": 7}}, "PBE0-D3(BJ) against ωB97M-V": {"on_each_member's_sign": {"agree": 6, "disagree": 0, "too_close_to_tell": 2}, "on_each_pair's_order": {"agree": 21, "disagree": 0, "too_close_to_tell": 7}, "mean_difference": -1.2, "mean_absolute_difference_as_percent_of_the_mean_size": 19.3, "mean_absolute_difference_in_changes_between_members_as_percent_of_their_mean_size": 15.2}, "r²SCAN-D4 against ωB97M-V": {"on_each_member's_sign": {"agree": 5, "disagree": 0, "too_close_to_tell": 3}, "on_each_pair's_order": {"agree": 21, "disagree": 0, "too_close_to_tell": 7}, "mean_difference": -2.21, "mean_absolute_difference_as_percent_of_the_mean_size": 35.5, "mean_absolute_difference_in_changes_between_members_as_percent_of_their_mean_size": 28.2}, "CCSD(T) against ωB97M-V": {"on_each_member's_sign": {"agree": 7, "disagree": 0, "too_close_to_tell": 1}, "on_each_pair's_order": {"agree": 21, "disagree": 0, "too_close_to_tell": 7}, "mean_difference": 0.0875, "mean_absolute_difference_as_percent_of_the_mean_size": 3.0, "mean_absolute_difference_in_changes_between_members_as_percent_of_their_mean_size": 5.8}}}, {"quantity": "pKa, with no outer waters", "methods_and_checks": ["Single points in def2-TZVPD and SMD water, with any CCSD(T) in a local approximation (DLPNO) and near its basis limit, on B3LYP-D4's structures and vibrations of the lowest forms that a learned potential proposed, at 25 °C. Each species' form was chosen by ωB97M-V, allowing for outer waters, and so needn't be its lowest without them, or in another method. Against 184 pKa values of complexes and oxoacids that were measured, or follow from measured constants, ωB97M-V's values with no outer waters were 3.7 powers of ten off on average (61% of their mean size), with a mean error of −1.6. The other methods' average misses were: PBE0-D3(BJ) 3.7, r²SCAN-D4 3.6, LC-ωPBE-D3(BJ) 3.8, CCSD(T) 4.3 (on 98). Between like-charged cases that differ only in the ion or the ligand, the 1583 changes were off by 91% of their measured mean size, and 87% of the 1256 of a power of ten or more had the right sign. Within one oxidation state, the 564 changes were off by 118% of their measured mean size, and 85% of the 363 of a power of ten or more had the right sign. The check of ωB97M-V, whose marks were 2 powers of ten, 50% and 85%, was missed. "], "members": [{"member": "5-aminotetrazolate", "note": "[Ru(CH₂N₅)(H₂O)₅]⁺ ⇌ [Ru(CH₂N₅)(OH)(H₂O)₄] + H⁺.", "ωB97M-V": 10.3, "PBE0-D3(BJ)": 12.5, "r²SCAN-D4": 10.1, "LC-ωPBE-D3(BJ)": 13.4, "CCSD(T)": 11.9}, {"member": "acetate", "note": "[Ru(C₂H₃O₂)(H₂O)₅]⁺ ⇌ [Ru(C₂H₃O₂)(OH)(H₂O)₄] + H⁺.", "ωB97M-V": 10.6, "PBE0-D3(BJ)": 12.6, "r²SCAN-D4": 10.8, "LC-ωPBE-D3(BJ)": 13.3, "CCSD(T)": 12.3}, {"member": "acetylacetonate", "note": "[Ru(C₅H₇O₂)(H₂O)₄]⁺ ⇌ [Ru(C₅H₇O₂)(OH)(H₂O)₃] + H⁺. Its record lists a doubt.", "ωB97M-V": 11.2, "PBE0-D3(BJ)": 12.9, "r²SCAN-D4": 10.4, "LC-ωPBE-D3(BJ)": 14.1, "CCSD(T)": 12.9}, {"member": "glycinate", "note": "[Ru(C₂H₄NO₂)(H₂O)₄]⁺ ⇌ [Ru(C₂H₄NO₂)(OH)(H₂O)₃] + H⁺.", "ωB97M-V": 10.8, "PBE0-D3(BJ)": 13.2, "r²SCAN-D4": 11.1, "LC-ωPBE-D3(BJ)": 13.9, "CCSD(T)": 12.9}, {"member": "malonate", "note": "[Ru(C₃H₃O₄)(H₂O)₄]⁺ ⇌ [Ru(C₃H₂O₄)(H₂O)₄] + H⁺.", "ωB97M-V": -0.2, "PBE0-D3(BJ)": 2.4, "r²SCAN-D4": 1.5, "LC-ωPBE-D3(BJ)": 2.3, "CCSD(T)": 1.5}, {"member": "nitrate", "note": "[Ru(NO₃)(H₂O)₅]⁺ ⇌ [Ru(NO₃)(OH)(H₂O)₄] + H⁺.", "ωB97M-V": 11.3, "PBE0-D3(BJ)": 12.8, "r²SCAN-D4": 10.3, "LC-ωPBE-D3(BJ)": 14.1, "CCSD(T)": 13.0}, {"member": "oxalate", "note": "[Ru(C₂HO₄)(H₂O)₅]⁺ ⇌ [Ru(C₂O₄)(H₂O)₄] + H₂O + H⁺.", "ωB97M-V": -3.0, "PBE0-D3(BJ)": 0.0, "r²SCAN-D4": -0.6, "LC-ωPBE-D3(BJ)": -0.8, "CCSD(T)": -1.6}, {"member": "sulfate", "note": "[Ru(HSO₄)(H₂O)₅]⁺ ⇌ [Ru(SO₄)(H₂O)₅] + H⁺. Its record lists a doubt.", "ωB97M-V": -4.5, "PBE0-D3(BJ)": -2.2, "r²SCAN-D4": -3.3, "LC-ωPBE-D3(BJ)": -2.1, "CCSD(T)": -2.4}], "agreement": {"margin": 0.5, "all methods": {"on_each_member's_sign": {"agree": 6, "disagree": 0, "too_close_to_tell": 2}, "on_each_pair's_order": {"agree": 18, "disagree": 0, "too_close_to_tell": 10}}, "PBE0-D3(BJ) against ωB97M-V": {"on_each_member's_sign": {"agree": 6, "disagree": 0, "too_close_to_tell": 2}, "on_each_pair's_order": {"agree": 18, "disagree": 0, "too_close_to_tell": 10}, "mean_difference": 2.21, "mean_absolute_difference_as_percent_of_the_mean_size": 28.6, "mean_absolute_difference_in_changes_between_members_as_percent_of_their_mean_size": 7.6}, "r²SCAN-D4 against ωB97M-V": {"on_each_member's_sign": {"agree": 7, "disagree": 0, "too_close_to_tell": 1}, "on_each_pair's_order": {"agree": 18, "disagree": 0, "too_close_to_tell": 10}, "mean_difference": 0.475, "mean_absolute_difference_as_percent_of_the_mean_size": 12.6, "mean_absolute_difference_in_changes_between_members_as_percent_of_their_mean_size": 18.9}, "LC-ωPBE-D3(BJ) against ωB97M-V": {"on_each_member's_sign": {"agree": 7, "disagree": 0, "too_close_to_tell": 1}, "on_each_pair's_order": {"agree": 22, "disagree": 0, "too_close_to_tell": 6}, "mean_difference": 2.71, "mean_absolute_difference_as_percent_of_the_mean_size": 35.1, "mean_absolute_difference_in_changes_between_members_as_percent_of_their_mean_size": 5.2}, "CCSD(T) against ωB97M-V": {"on_each_member's_sign": {"agree": 7, "disagree": 0, "too_close_to_tell": 1}, "on_each_pair's_order": {"agree": 22, "disagree": 0, "too_close_to_tell": 6}, "mean_difference": 1.75, "mean_absolute_difference_as_percent_of_the_mean_size": 22.6, "mean_absolute_difference_in_changes_between_members_as_percent_of_their_mean_size": 3.4}}}]}